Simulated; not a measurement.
{"formula": "K4Na2BiSb", "space_group": "P-6m2", "property": "orbital make-up of the electronic states", "method": {"name": "r²SCAN+rVV10, with Löwdin's projections of the states", "program": "our DFT code", "known_error": "In our tests on 61 crystals, our DFT code and VASP agreed within 0.05 eV on a centre and 1 point on a share nine times in ten, but another choice of orbitals often changes a share by 10 to 60% of itself, and typically moves a centre by 0.1 eV, or by 0.3 for an early metal's d and 0.7 for a metal's p."}, "notes": ["Our DFT code projects the states on free atoms' orbitals, made orthogonal by Löwdin's method, and our own script averages over energy, so counts and shares are approximate.", "A shell's centre is the mean energy of the middle 80% of its filled states, over all its element's atoms, and its marks are the means around their 10% and 90% points. Its count includes its share of the bonds, so a formally empty shell has one too.", "Energies are from the valence-band top, and states are counted down to −17 eV. A shell may have gaps between its marks, so its centre is a mean and needn't be a level. Weight in a distant band can pull a mark far out, and the centre too.", "The shares of the highest filled and the lowest empty state are means over any states that are degenerate with them. Those within 0.3 eV can differ, since a flatter band nearby can outweigh that state.", "These states are calculated without spin–orbit coupling, which would split Bi 6p and Sb 5p, and could mix or swap the make-up of the band edges.", "The remaining notes are on the crystal's structure and ground state.", "The ground state's two gaps alone don't show whether spin–orbit coupling has inverted the bands.", "Without spin–orbit coupling, the gap in r²SCAN+rVV10 of a compound of Pb, Bi or Po can be far wider than the real one, as it is in PbTe and Bi₂Te₃.", "With spin–orbit coupling a gap in r²SCAN+rVV10 is usually too narrow, unless the bands are inverted, so it needn't be nearer the real one than the gap without."], "caution": "Some of these results are doubtful; see the notes after them.", "values": {"filled_shells": {"K 3p": {"electrons_per_atom": 6.0, "centre_eV": -14.83, "lower_mark_eV": -15.0, "upper_mark_eV": -14.7}, "Bi 6s": {"electrons_per_atom": 1.8, "centre_eV": -9.19, "lower_mark_eV": -9.3, "upper_mark_eV": -9.1}, "Bi 6p": {"electrons_per_atom": 4.7, "centre_eV": -0.58, "lower_mark_eV": -1.3, "upper_mark_eV": -0.2}, "Sb 5s": {"electrons_per_atom": 1.8, "centre_eV": -7.56, "lower_mark_eV": -7.6, "upper_mark_eV": -7.4}, "Sb 5p": {"electrons_per_atom": 4.8, "centre_eV": -0.65, "lower_mark_eV": -1.4, "upper_mark_eV": -0.3}}, "shares_within_0.3_eV_of_the_valence_band_top_percent": {"Bi 6p": 63, "Sb 5p": 31, "the rest": 6}, "shares_within_0.3_eV_of_the_conduction_band_bottom_percent": {"Bi 6s": 11, "Sb 5s": 10, "Bi 6p": 7, "Sb 5p": 5, "the rest": 66}, "shares_of_the_highest_filled_state_percent": {"Bi 6p": 84, "Sb 5p": 12, "the rest": 4}, "shares_of_the_lowest_empty_state_percent": {"Bi 6s": 12, "Sb 5s": 12, "the rest": 76}}, "structure": {"cell": {"a": 5.633, "c": 10.993}, "sites": [["K", "2g", 0, 0, 0.3378], ["K", "2h", "1/3", "2/3", 0.1669], ["Na", "1e", "2/3", "1/3", 0], ["Na", "1f", "2/3", "1/3", 0.5], ["Bi", "1a", 0, 0, 0], ["Sb", "1d", "1/3", "2/3", 0.5]], "relaxed_in": "r²SCAN+rVV10", "starting_structure": "a calculated one from the Open Quantum Materials Database"}, "ground_state": {"method": "r²SCAN+rVV10", "program": "our DFT code", "energy_above_hull_meV_per_atom": 1, "magnetic_order": "none"}, "notes_on_the_results": {"notes": ["The highest energy at which K 3p holds most of the states is −14.64 eV, and the next band begins 5.35 eV above that.", "At the conduction-band bottom the band is so light that few k-points lie near it, so the shares within 0.3 eV of it may be off by 10 points.", "The rest of the states lies in shells that aren't named, such as most elements' outer s, or in no orbital, as between the atoms. At the conduction-band bottom it is so large that the named shells are a poor description. Most metals' empty p shells aren't projected on, so their neighbours' counts and shares take in part of that weight."]}, "run_times": {"this_property": ["Our DFT code, r²SCAN+rVV10 single point with density of states (8 atoms, 108 k-points, 720-point k-mesh for the density of states): 32 s on 16 vCPUs (Intel Xeon)."]}}